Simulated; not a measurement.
{"material": "amorphous Fe₆₉Zr₁₃Ni₁₁B₇", "nominal_atomic_percent": {"B": 7.0, "Fe": 69.0, "Ni": 11.0, "Zr": 13.0}, "how_its_cells_were_made": "The learned potential PET-OMat-S 1.0 cooled 4 melts of about 100 atoms (starting temperature 3000 to 3300 K) at 84 to 90 K/ps, with its pressure corrected to DFT's, to 45% of their starting temperature, and then to 300 K in a few ps. VASP, in r²SCAN at one k-point, with collinear spin from a ferromagnetic start, then relaxed each glass's atoms and volume at 0 K. So fast a quench leaves more disorder than a real glass has, and the composition may really crystallise or unmix.", "cell": "Number 3 of 4. One cell's values scatter about the glass's.", "atoms_in_the_cell": {"B": 6, "Fe": 68, "Ni": 11, "Zr": 13}, "structure": {"method": "A learned potential's quench, relaxed in r²SCAN by VASP.", "cubic_cell_side_angstrom": 10.789, "positions_angstrom": {"B": [[9.39, 9.61, 0.66], [1.74, 10.22, 3.35], [0.96, 3.69, 7.38], [9.15, 9.69, 5.72], [0.75, 6.97, 9.88], [8.02, 6.74, 5.4]], "Fe": [[4.95, 2.26, 3.4], [4.87, 5.52, 0.85], [6.28, 6.57, 9.93], [8.11, 6.03, 3.44], [3.25, 6.15, 9.73], [1.09, 3.87, 2.62], [0.42, 3.02, 5.33], [5.05, 8.4, 6.77], [7.31, 1.48, 7.71], [9.49, 7.91, 4.52], [4.04, 10.21, 10.0], [1.09, 5.14, 9.0], [2.67, 9.37, 5.4], [9.58, 7.89, 6.9], [9.27, 1.97, 9.53], [2.01, 8.84, 9.94], [2.27, 1.56, 2.36], [2.17, 5.67, 3.89], [4.59, 8.02, 8.94], [6.93, 2.3, 4.85], [9.07, 7.95, 2.16], [6.11, 9.11, 10.51], [7.66, 5.35, 1.06], [9.46, 6.4, 8.89], [7.37, 4.69, 5.32], [5.83, 3.36, 0.63], [10.67, 1.73, 7.52], [10.73, 0.11, 9.93], [5.09, 9.17, 2.22], [3.55, 6.99, 5.39], [3.44, 9.86, 7.71], [10.16, 8.6, 9.19], [7.55, 8.22, 8.53], [7.34, 9.88, 1.47], [5.96, 6.65, 5.06], [5.11, 4.58, 9.33], [8.67, 3.04, 6.46], [6.54, 7.32, 1.65], [10.54, 5.99, 3.08], [2.99, 8.27, 3.33], [1.0, 2.68, 9.36], [3.66, 0.06, 3.58], [3.69, 4.19, 2.58], [0.17, 9.81, 4.62], [2.15, 0.86, 0.05], [2.04, 4.91, 6.1], [4.17, 7.86, 0.54], [3.03, 4.18, 8.13], [0.68, 8.33, 2.89], [7.4, 8.55, 6.19], [7.14, 8.42, 3.79], [8.31, 7.81, 10.75], [6.96, 1.37, 10.44], [6.23, 4.42, 2.97], [6.07, 10.24, 8.21], [8.83, 10.37, 7.66], [9.66, 1.02, 5.56], [1.65, 0.85, 5.1], [7.21, 10.79, 5.71], [0.35, 10.47, 1.64], [4.62, 6.53, 3.08], [2.42, 2.3, 6.86], [0.12, 8.19, 0.62], [0.21, 2.21, 0.9], [7.09, 6.17, 7.28], [8.21, 10.26, 9.85], [5.0, 9.0, 4.59], [2.61, 9.7, 1.45]], "Ni": [[4.56, 6.0, 7.42], [2.15, 0.71, 8.57], [1.05, 7.41, 5.18], [9.98, 4.01, 8.29], [7.1, 1.85, 2.24], [2.7, 2.85, 4.39], [0.1, 1.44, 3.34], [6.06, 3.56, 7.17], [6.13, 0.14, 3.6], [9.03, 0.85, 0.98], [8.4, 3.13, 0.69]], "Zr": [[10.1, 5.41, 6.01], [9.1, 3.38, 3.28], [0.64, 9.97, 7.21], [7.63, 4.09, 9.19], [4.77, 0.88, 1.19], [4.56, 4.29, 5.29], [10.33, 5.0, 0.4], [8.76, 10.67, 3.4], [4.67, 1.92, 8.93], [4.64, 0.87, 5.97], [1.94, 7.27, 7.66], [2.11, 6.48, 1.33], [2.79, 3.58, 0.21]]}}, "density": {"method": "The volume that VASP's r²SCAN gave after the learned potential's quench.", "known_error": "Against 31 measured amorphous metals it was 3% high on average, and its root-mean-square error in a change was 9%.", "g_per_cm3": 7.53}}